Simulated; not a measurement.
{"molecule": "VH3", "what": "How vanadium trihydride ionises, takes up an electron and breaks into ions, in the gas", "formula": "H3V", "about": "Each species is calculated as one molecule in vacuum, in its lowest form found. Molecules are chosen to fill series, and some have never been made.", "series": ["The ions of MH3, in the gas", "The ions of VX3, in the gas", "The ions of VHₙ, in the gas", "Ions by the loss of H from MH3, in the gas", "Ions by the loss of X from VX3, in the gas", "Ions by the loss of H from VHₙ, in the gas"], "method": {"program": "PySCF 2.15.1, with density fitting. Our own code converges most of its orbitals, by direct minimisation, moves the atoms, and does some of its sums in a faster order.", "structures": "Relaxed in ωB97X-D3(BJ) and def2-TZVP (def2-SVP on C and H past 12 atoms), with core potentials beyond Kr, and with diffuse s and p functions for an anion. Differences of its forces gave the harmonic vibrations. Hirshfeld's charges and spins rest on spherical, spin-restricted Hartree–Fock atoms in their ground configurations, with fractional fillings.", "search": "A neutral's shapes, conformers and spins were searched with the learned potential OrbMol-v2, and then with DFT. Each ion was relaxed in its likely spins, first in def2-SVP, from the neutral's structure, from forms that the potential proposed and, with up to 8 atoms, from stretched and bent ones. It's the lowest form that any start reached, even if its bonds changed. Other isomers weren't searched for, and may lie lower.", "energies": "Differences of single points on those structures, with all electrons and scalar relativity (X2C), in x2c-TZVPPall with diffuse s, p and d functions (on H, x2c-TZVPall with a diffuse s). Each electronic state is the lowest found in ωB97X-D3(BJ), and the other methods start from it. Open shells are unrestricted, and so is a singlet where that was found to lower it. The main method is ωB97M-V, whose VV10 term is added after convergence, and B2GP-PLYP is a double hybrid. Each species has the spin that is lowest in ωB97M-V, unless all three other functionals put another lower. PBE0, and r²SCAN more so, tend to spread a hole or an extra electron too widely, which makes such ions too stable. An anion counts only if it holds its electron, in ωB97M-V and at its own structure, since the energy of one that doesn't depends on the basis.", "CCSD(T)": "On BHandHLYP's determinant of the same state, in x2c-QZVPPall with diffuse s to f functions (on H, x2c-TZVPPall with diffuse s and p). The empty orbitals are cut to the natural ones with fillings over about 10⁻⁴, and MP2 adds the rest. The valence is correlated, with the outer core of groups 1 to 12 and the filled d shell of groups 13 and 14. It isn't extrapolated to a complete basis.", "shared_terms": "Every method's value includes the same spin–orbit shift, from two-component X2C with Boettger's screening, in a split-valence basis, with 30% exact and 70% non-collinear Slater exchange, whose spin part is scaled where a transition metal's spin would otherwise change. In tests that scaling itself lowered a state by up to 0.14 eV (2% of an ionisation energy), and which states had it isn't recorded. The shift can also miss much of a degenerate level's lowering, which matters most in small radicals of heavy metals. Adiabatic values and thresholds are for 0 K, with the same unscaled zero-point energies. Vertical ones have none. An affinity is positive where the anion lies below the neutral.", "neutrals_whose_search_was_refined_in_PBE0-D3(BJ)_in_dft": ["VH3"]}, "checks_against_measurements": ["On 24 measured vertical ionisation energies of transition metals' compounds (d⁰ and d¹⁰ halides and oxides, metallocenes and two carbonyls), ωB97M-V is off by a mean of 0.22 eV (2.3%), which passes the limit of 5% that was set beforehand, as do its trends. It had no case like this one, so this counts as unchecked.", "On 23 measured adiabatic ionisation energies of transition metals' compounds (small oxides, carbonyls, Cp compounds and three monofluorides), ωB97M-V is off by a mean of 0.22 eV (2.9%), which passes the limit of 5% that was set beforehand, as do its trends. It had no case like this one, so this counts as unchecked.", "On 36 measured adiabatic electron affinities of transition metals' compounds (mostly oxides and carbonyls, with only two halides), ωB97M-V is off by a mean of 0.20 eV (9.8%), which passes the limit of 12% that was set beforehand, as do its trends. It had no case like this one, so this counts as unchecked.", "On 14 measured vertical detachment energies (two thirds of them of metal halides' closed-shell anions), ωB97M-V is off by a mean of 0.13 eV (2.7%), but that is too few to judge. It gave no value for 1 more. Its mean signed error is -2.0%, and its largest is 0.22 eV. Its differences between related molecules are 17% off, and 5 of the 5 that are clearly not zero have the right sign. The other methods' mean errors are PBE0-D3(BJ) 11.1% on 14, r²SCAN-D4 15.0% on 14, B2GP-PLYP-D3(BJ) 5.4% on 14, CCSD(T) 1.2% on 14.", "On 16 measured thresholds of dissociative ionisation (of halomethanes, three hydrides and three carbonyls), ωB97M-V is off by a mean of 0.25 eV (2.1%), which passes the limit of 3% that was set beforehand, as do its trends. It had no case like this one, so this counts as unchecked.", "Vertical affinities and the other thresholds have no check of their own."], "check_of_the_search": "120 of these molecules, of up to 25 atoms, were drawn at random and calculated again from other starts, with twice the search. Of 63 main-group ones, 59 kept their ionisation energies and adiabatic affinity within 0.05 eV (about 0.5% of an ionisation energy), and in 1 a value changed by over 0.2 eV or only one search found the ion. Of 57 with a transition metal, 54 kept their ionisation energies and adiabatic affinity within 0.05 eV (about 0.5% of an ionisation energy), and in none a value changed by over 0.2 eV or only one search found the ion.", "check_in_a_second_code": "Psi4 1.11 repeated ωB97M-V's single points for 56 small molecules drawn at random, from its own first guess and with no search for the electronic state. Of 99 adiabatic ionisation energies and affinities, 88 agree within 0.02 eV (about 0.2% of an ionisation energy, or 1% of an affinity), and 9 differ by over 0.1 eV. In 8 of those Psi4's total energies are the higher, as they would be if it stopped in a higher state. The median difference is 0.3 meV. ", "doubts": ["Some of these results are doubtful; see the notes after them."], "ionisation": {"vertical_ionisation_energy": {"eV": {"ωB97M-V": 9.54, "PBE0-D3(BJ)": 9.48, "r²SCAN-D4": 9.39, "B2GP-PLYP-D3(BJ)": 9.76, "CCSD(T)": 9.47}, "agreement": "They agree on its sign, and span 0.37 eV (4% of ωB97M-V's).", "of_which_eV": {"spin–orbit": 0.0}}, "adiabatic_ionisation_energy": {"the_ion_is": "rearranged", "eV": {"ωB97M-V": 6.87, "PBE0-D3(BJ)": 6.85, "r²SCAN-D4": 7.07, "B2GP-PLYP-D3(BJ)": 6.71, "CCSD(T)": 6.92}, "agreement": "They agree on its sign, and span 0.36 eV (5% of ωB97M-V's).", "of_which_eV": {"zero-point": 0.1, "spin–orbit": 0.0}}, "the_ion's_relaxation_from_the_neutral's_structure_in_ωB97M-V_eV": -2.78, "the_orbital_that_is_emptied_in_ωB97M-V": {"percent_on": {"V 3d": 98}, "rms_radius_Å": 0.8, "without_that_electron_it_is_a": "doublet"}, "notes": ["VH3⁺ has 1 new H–H contact at a bonding distance (0.77 Å).", "A spectrum is unlikely to show the adiabatic value, since that form is so unlike the neutral, and a barrier may lie between them.", "In the search's def2-SVP, the lowest form with the neutral's bonds is a doublet 2.9 eV higher, which may not be a minimum."]}, "attachment": {"vertical_electron_affinity": {"eV": {"ωB97M-V": 1.11, "PBE0-D3(BJ)": 1.13, "r²SCAN-D4": 1.02, "B2GP-PLYP-D3(BJ)": 1.0, "CCSD(T)": 1.12}, "agreement": "They agree on its sign, and span 0.13 eV (12% of ωB97M-V's).", "of_which_eV": {"spin–orbit": 0.0}}, "adiabatic_electron_affinity": {"eV": {"ωB97M-V": 1.53, "PBE0-D3(BJ)": 1.5, "r²SCAN-D4": 1.41, "B2GP-PLYP-D3(BJ)": 1.43, "CCSD(T)": 1.48}, "agreement": "They agree on its sign, and span 0.12 eV (8% of ωB97M-V's).", "of_which_eV": {"zero-point": 0.08, "spin–orbit": 0.0}}, "anion's_vertical_detachment_energy": {"eV": {"ωB97M-V": 1.79, "PBE0-D3(BJ)": 1.72, "r²SCAN-D4": 1.63, "B2GP-PLYP-D3(BJ)": 1.69, "CCSD(T)": 1.75}, "agreement": "They agree on its sign, and span 0.16 eV (9% of ωB97M-V's).", "of_which_eV": {"spin–orbit": 0.0}}, "the_ion's_relaxation_from_the_neutral's_structure_in_ωB97M-V_eV": -0.34, "the_extra_electron's_orbital_in_the_relaxed_anion_in_ωB97M-V": {"percent_on": {"V 3d": 85, "V 4s": 13}, "rms_radius_Å": 1.2, "without_that_electron_it_is_a": "triplet"}}, "breaking": {"a_threshold_is": "The least energy that an electron has to bring, for two parts at rest in their lowest forms. An ion can appear later than that, since no barrier or rate of breaking is calculated, and attachment happens only at the molecule's resonances, which aren't calculated either. A negative threshold means that the step gives out energy. To break a bond into neutrals or an ion pair, an electron usually has to excite the molecule first, which can take several eV more than the energy given. Only the breaks that are listed were calculated, and another, such as one within a ligand or the loss of H2 or HX, may need less.", "breaks": [{"parts": [{"species": "VH2", "name": "vanadium dihydride", "spins": {"VH2": "quartet", "VH2⁺": "quintet", "VH2⁻": "quintet"}, "in_ωB97M-V_eV": {"adiabatic ionisation energy, to VH2⁺ (rearranged)": 6.82, "adiabatic electron affinity": 0.7}, "notes": ["VH2⁺ has 1 new H–H contact at a bonding distance (0.77 Å).", "In the search's def2-SVP, the lowest form with the neutral's bonds is a triplet 1.5 eV higher, which may not be a minimum."]}, {"species": "H", "name": "hydrogen atom", "spins": {"H": "doublet", "H⁺": "singlet", "H⁻": "singlet"}, "in_ωB97M-V_eV": {"adiabatic ionisation energy": 13.45, "adiabatic electron affinity": 0.76}}], "thresholds": [{"bond dissociation energy at 0 K": "VH3 → VH2 + H", "eV": {"ωB97M-V": 2.2, "PBE0-D3(BJ)": 2.12, "r²SCAN-D4": 2.31, "B2GP-PLYP-D3(BJ)": 2.13, "CCSD(T)": 2.3}, "agreement": "They agree on its sign, and span 0.19 eV (9% of ωB97M-V's).", "of_which_eV": {"zero-point": -0.19, "spin–orbit": 0.0}}, {"dissociative ionisation": "e⁻ + VH3 → VH2⁺ (rearranged) + H + 2 e⁻", "eV": {"ωB97M-V": 9.02, "PBE0-D3(BJ)": 8.88, "r²SCAN-D4": 9.25, "B2GP-PLYP-D3(BJ)": 8.75, "CCSD(T)": 9.18}, "agreement": "They agree on its sign, and span 0.50 eV (6% of ωB97M-V's).", "of_which_eV": {"zero-point": -0.03, "spin–orbit": 0.0}, "dissociation_energy_of_VH3⁺_into_these_in_ωB97M-V_eV": 2.15}, {"dissociative ionisation": "e⁻ + VH3 → VH2 + H⁺ + 2 e⁻", "eV": {"ωB97M-V": 15.65, "PBE0-D3(BJ)": 15.76, "r²SCAN-D4": 15.91, "B2GP-PLYP-D3(BJ)": 15.7, "CCSD(T)": 15.9}, "agreement": "They agree on its sign, and span 0.26 eV (2% of ωB97M-V's).", "of_which_eV": {"zero-point": -0.19, "spin–orbit": 0.0}, "dissociation_energy_of_VH3⁺_into_these_in_ωB97M-V_eV": 8.78}, {"dissociative attachment": "e⁻ + VH3 → VH2⁻ + H", "eV": {"ωB97M-V": 1.5, "PBE0-D3(BJ)": 1.34, "r²SCAN-D4": 1.55, "B2GP-PLYP-D3(BJ)": 1.46, "CCSD(T)": 1.59}, "agreement": "They agree on its sign, and span 0.25 eV (17% of ωB97M-V's).", "of_which_eV": {"zero-point": -0.24, "spin–orbit": -0.01}, "dissociation_energy_of_VH3⁻_into_these_in_ωB97M-V_eV": 3.03}, {"dissociative attachment": "e⁻ + VH3 → VH2 + H⁻", "eV": {"ωB97M-V": 1.44, "PBE0-D3(BJ)": 1.54, "r²SCAN-D4": 1.63, "B2GP-PLYP-D3(BJ)": 1.62, "CCSD(T)": 1.58}, "agreement": "They agree on its sign, and span 0.19 eV (13% of ωB97M-V's).", "of_which_eV": {"zero-point": -0.19, "spin–orbit": 0.0}, "dissociation_energy_of_VH3⁻_into_these_in_ωB97M-V_eV": 2.97}, {"ion pair": "e⁻ + VH3 → VH2⁺ (rearranged) + H⁻ + e⁻", "eV": {"ωB97M-V": 8.26, "PBE0-D3(BJ)": 8.29, "r²SCAN-D4": 8.57, "B2GP-PLYP-D3(BJ)": 8.24, "CCSD(T)": 8.45}, "agreement": "They agree on its sign, and span 0.33 eV (4% of ωB97M-V's).", "of_which_eV": {"zero-point": -0.03, "spin–orbit": 0.0}}]}], "notes": ["In ωB97M-V the lowest dissociative ionisation here is e⁻ + VH3 → VH2⁺ (rearranged) + H + 2 e⁻, at 9.02 eV. It's the lowest in the other methods too.", "Of the thresholds given, the lowest whose ion keeps its own bonds is e⁻ + VH3 → VH2 + H⁺ + 2 e⁻, at 15.65 eV.", "In ωB97M-V the lowest dissociative attachment here is e⁻ + VH3 → VH2 + H⁻, at 1.44 eV. Another is lower in PBE0-D3(BJ), r²SCAN-D4 and B2GP-PLYP-D3(BJ)."]}, "structures": [{"species": "VH3", "spin": "triplet", "⟨S²⟩_in_ωB97M-V": 2.05, "spins_relaxed": ["singlet", "triplet"], "in_ωB97X-D3(BJ)": {"parts": [{"part": "V", "count": 1, "Hirshfeld_charge_e": 0.48, "Hirshfeld_spin": 2.09}, {"part": "H", "count": 3, "distances_Å": {"V–H": 1.673}, "Hirshfeld_charge_e": -0.16, "Hirshfeld_spin": -0.03}], "angles_degrees": {"H–V–H": [120]}, "zero_point_energy_eV": 0.422, "harmonic_wavenumbers_cm⁻¹": "172 682 682 1736 1736 1800", "atoms_Å": "V 0.000 0.000 0.000; H 0.375 -1.627 0.091; H -1.521 0.481 -0.505; H 1.144 1.146 0.420"}}, {"species": "VH3⁺", "spin": "quartet", "⟨S²⟩_in_ωB97M-V": 3.78, "spins_relaxed": ["doublet", "quartet"], "starts_relaxed": {"by the learned potential": 22, "by DFT": 13}, "in_ωB97X-D3(BJ)": {"parts": [{"part": "V", "count": 1, "Hirshfeld_charge_e": 0.91, "Hirshfeld_spin": 2.97}, {"part": "H", "count": 1, "distances_Å": {"V–H": 1.629}, "Hirshfeld_charge_e": -0.1, "Hirshfeld_spin": -0.02}, {"part": "H", "count": 1, "distances_Å": {"V–H": 2.051}, "Hirshfeld_charge_e": 0.09, "Hirshfeld_spin": 0.03}, {"part": "H", "count": 1, "distances_Å": {"V–H": 2.014}, "Hirshfeld_charge_e": 0.11, "Hirshfeld_spin": 0.03}], "angles_degrees": {"H–V–H": [22, 77, 99]}, "zero_point_energy_eV": 0.523, "harmonic_wavenumbers_cm⁻¹": "391 392 666 1049 1855 4080", "atoms_Å": "V 0.000 0.000 0.000; H 1.100 -0.471 1.105; H -0.673 1.696 0.937; H -0.142 1.422 1.420"}}, {"species": "VH3⁻", "spin": "quartet", "⟨S²⟩_in_ωB97M-V": 3.77, "spins_relaxed": ["doublet", "quartet"], "starts_relaxed": {"by the learned potential": 36, "by DFT": 14}, "in_ωB97X-D3(BJ)": {"parts": [{"part": "V", "count": 1, "Hirshfeld_charge_e": -0.16, "Hirshfeld_spin": 2.97}, {"part": "H", "count": 3, "distances_Å": {"V–H": 1.81}, "Hirshfeld_charge_e": -0.28, "Hirshfeld_spin": 0.01}], "angles_degrees": {"H–V–H": [117]}, "zero_point_energy_eV": 0.339, "harmonic_wavenumbers_cm⁻¹": "479 480 494 1314 1315 1387", "atoms_Å": "V 0.000 0.000 0.000; H 0.298 -1.742 0.393; H -1.722 0.510 -0.228; H 1.127 1.213 0.733"}}], "notes_on_the_results": {"doubts": ["In B2GP-PLYP-D3(BJ), VH2⁺ slid away from the electronic state that it started in.", "In ωB97M-V, VH3⁺ at the neutral's structure is a mixture of spins (⟨S²⟩ is 0.91, against 0.75 for a pure doublet), and no energy is corrected for that."]}, "run_times": ["ωB97X-D3(BJ) relaxations of a neutral species, with its vibrations, and its single points in four functionals and with spin–orbit coupling, and its ions at that structure, its Hartree–Fock orbitals and its dipole in small fields, in PySCF, 3 runs (1 to 4 atoms): 6 to 192 s each on 4 vCPUs (AMD EPYC).", "CCSD(T) in a quadruple-zeta basis, in PySCF, 9 runs (1 to 4 atoms): 4 to 84 s each on 4 vCPUs (AMD EPYC).", "search over the ions' shapes, conformers and spins, with the learned potential OrbMol-v2, 2 runs (3 to 4 atoms): 26 to 32 s each on 4 vCPUs (AMD EPYC).", "ωB97X-D3(BJ) relaxations of a cation, with its vibrations, and its single points in four functionals and with spin–orbit coupling, in PySCF, 3 runs (1 to 4 atoms): 4 to 261 s each on 4 vCPUs (AMD EPYC).", "ωB97X-D3(BJ) relaxations of an anion, with its vibrations, and its single points in four functionals and with spin–orbit coupling, in PySCF, 3 runs (1 to 4 atoms): 4 to 309 s each on 4 vCPUs (AMD EPYC).", "search over shapes, conformers and spins, with the learned potential OrbMol-v2 (3 atoms): 10 s on 4 vCPUs (AMD EPYC)."]}